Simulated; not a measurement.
{"formula": "Ca2CeCl8", "space_group": "C2/m", "property": "effective masses", "method": {"name": "r²SCAN+rVV10 without spin–orbit coupling or phonons, as the bare bands' conductivity masses, averaged over each edge's carriers at 300 K", "program": "The DFT code and BoltzTraP2 26.3.1"}, "notes": ["A carrier's mass is the harmonic mean over directions.", "The distance to the next band is the least at one k-point, among the states within 0.1 eV of the edge.", "A density-of-states mass gives the effective density of states at 300 K, and can lie under the conductivity mass where a band isn't parabolic.", "Values are capped at 50 mₑ. A heavier mass is only rough, and the interpolation's noise can make it far too light.", "Coordinates of k are in the reciprocal axes of the conventional cell."], "caution": "Some of these results are doubtful; see the notes after them.", "structure": {"cell": {"a": 11.53, "b": 8.774, "c": 6.189, "beta": 107.27}, "sites": [["Ca", "4i", 0.341, 0, 0.5728], ["Ce", "2a", 0, 0, 0], ["Cl", "4i", 0.1334, 0, 0.7328], ["Cl", "4i", 0.4217, 0, 0.2116], ["Cl", "8j", 0.1537, 0.2, 0.253]], "relaxed_in": "r²SCAN+rVV10", "starting_structure": "a calculated one from the Alexandria database"}, "values": {"electron_mass_mₑ": "over 50", "electron_masses_by_direction_mₑ": {"along b": "over 50", "along c": "over 50", "normal to the bc plane": "over 50"}, "electron_density_of_states_mass_mₑ": 39, "effective_density_of_conduction_states_at_300_K_per_cm3": 6e+21, "conduction_bottom_at": "zone-boundary point k = (0, 0, 0.5)", "distance_to_the_next_conduction_band_eV": 0.1, "hole_mass_mₑ": 4.2, "hole_masses_by_direction_mₑ": {"along a": 2.7, "along b": 3.4, "normal to the ab plane": 20}, "hole_density_of_states_mass_mₑ": 5.6, "effective_density_of_valence_states_at_300_K_per_cm3": 3.3e+20, "valence_top_at": "near k = (0.03, 0, −0.27)", "distance_to_the_next_valence_band_eV": 0.03}, "ground_state": {"method": "r²SCAN+rVV10", "program": "dft", "energy_above_hull_meV_per_atom": 70, "magnetic_order": "none"}, "notes_on_the_results": {"notes": ["The conduction band comes within 0.02 eV of its bottom at a point near k = (0.03, 0, −0.27) too.", "Electrons, whose edge lies at the zone-boundary point k = (0, 0, 0.5): 2000 mₑ along b, 3200 along c and 6400 normal to the bc plane, with a harmonic mean of 3100. Their band comes within 0.02 eV of that edge at a point near k = (0.03, 0, −0.27), where the gap counts as direct. Their density-of-states mass, with all bands and valleys, is 38.6 mₑ. At the edge's own wavevector, the next band lies 0.13 eV higher. Among the states within 0.1 eV of the edge, that vertical distance falls to about 0.10 eV.", "HSE06 puts a band edge in another valley, so the masses may differ from these.", "With spin–orbit coupling the conduction bottom is at Γ, so the electrons' masses may differ from these.", "The gap of these bands, 1.01 eV, is well under HSE06's with spin–orbit coupling, 2.15, so their edges may be other states than the real ones, or have other shapes.", "The conduction band may be cerium's 4f, which r²SCAN misplaces.", "The remaining notes are on the crystal's structure and ground state.", "At its size, the gap in r²SCAN+rVV10 is typically 20 to 40% too narrow, by our tests, and can be under half the real one."], "on_the_method": {"known_error": "We have no test on bands as narrow as its electrons' and holes', whose masses depend strongly on the functional, and whose real carriers often hop as small polarons."}}, "run_times": {"this_property": ["r²SCAN+rVV10 single point with band energies, 4 runs (11 atoms, 30 k-points): from 5 s (bands at 54 k-points) to 21 s (bands at 320 k-points) on 16 vCPUs (Intel Xeon), summing to 47 s.", "r²SCAN+rVV10 single point with band energies (11 atoms, 30 k-points, bands at 2 k-points): 9 s on 4 vCPUs (Intel Xeon).", "BoltzTraP2, band interpolation and Boltzmann transport (11 atoms, 11 bands, 308 irreducible k-points): 7 s on 4 vCPUs (Intel Xeon).", "Together these used 14 vCPU-minutes."]}}